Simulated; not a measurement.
{"formula": "PtSnS", "space_group": "Pca2_1", "property": "surface energy and band edges", "of": {"face": "(1 2 0)", "termination": "Pt, with Sn2S2 at 1.11 Å beneath it as cut"}, "method": {"name": "r²SCAN on a slab, with HSE06 for the band edges that are marked so", "program": "dft", "known_error": "In our tests on ten faces, ionisation energies were on average 0.4 eV off in HSE06 and 0.8 in r²SCAN, and up to 1.1 and 1.7 too low (MgO), and seven faces' affinities 0.3 and 0.4 eV off on average, and up to 0.9 and 1.2; the surface energy is untested."}, "notes": ["The band edges given are the crystal's own.", "The surface stress is rough: in our test on one face of a metal, it went from 0.8 to 1.9 N/m with the mesh and the thickness.", "The cut isn't flat, but goes round some atoms.", "The cut breaks 9.4 Pt–S (2.49 to 2.52 Å), 2.4 Pt–Sn (2.64 Å) and 2.4 Sn–S (2.52 Å) bonds per nm², for the two new faces together.", "The slab is bare and stoichiometric. A learned potential (PET-OMat) chose its cut and starting positions, from which r²SCAN relaxed it, with its middle held. A reconstruction may have been missed.", "The values leave out spin–orbit coupling."], "caution": "Some of these results are doubtful; see the notes after them.", "structure": {"cell": {"a": 6.165, "b": 6.174, "c": 6.144}, "sites": [["Pt", "4a", 0.0072, 0.2359, 0], ["Sn", "4a", 0.1163, 0.6334, 0.1131], ["S", "4a", 0.1196, 0.1277, 0.3787]], "relaxed_in": "r²SCAN", "starting_structure": "a calculated one from the Open Quantum Materials Database", "slab": {"atoms": 72, "thickness_A": 16.6, "surface_cell": {"a": 6.14, "b": 13.79, "gamma": 90.0}}}, "values": {"surface_energy_J_per_m2": 1.34, "ionisation_energy_eV": 5.28, "electron_affinity_eV": 4.53, "ionisation_energy_hse06_eV": 5.43, "electron_affinity_hse06_eV": 4.41, "work_function_eV": 4.93, "gap_at_face_eV": 0.0, "tensile_surface_stress_averaged_over_directions_N_per_m": -0.2, "outer_atoms_move_out_from_slab_middle_A": {"Pt": -0.26}}, "ground_state": {"method": "r²SCAN", "program": "dft", "energy_above_hull_meV_per_atom": 0, "magnetic_order": "none"}, "notes_on_the_results": {"notes": ["The face has states of its own at the Fermi level. Moments or a larger reconstruction could open a gap and lower the energy.", "HSE06 was run on a mesh that is coarse for a slab with no gap, so its band edges are less sure.", "Another cut of this face gives 1.31 J/m².", "The remaining notes are on the crystal's structure and ground state.", "At its size, the gap in r²SCAN is typically 20 to 40% too narrow, by our tests, and can be under half the real one."]}, "run_times": {"this_property": ["The learned potential PET-OMat, first guess at the structure, which DFT may not use (12 atoms): 10 s on 4 vCPUs (Intel Xeon).", "The learned potential PET-OMat, screening and relaxations of candidate slabs, 3 runs (at most 128 atoms): from 44 s (1 face) to 2.8 min (12 faces) on 16 vCPUs (Intel Xeon), summing to 4.4 min.", "r²SCAN relaxation in a fixed cell, 9 runs (cell with vacuum): from 24 s (24 atoms, 16 k-points, 4 steps) to 4.3 min (72 atoms, 18 k-points, 7 steps) on 16 vCPUs (AMD EPYC), summing to 14 min.", "r²SCAN single point, 6 runs: from 22 s (12 atoms, 150 k-points) to 53 s (24 atoms, 25 k-points, cell with vacuum) on 4 vCPUs (AMD EPYC), summing to 3.4 min.", "r²SCAN single point, 10 runs: from 25 s (24 atoms, 25 k-points, cell with vacuum) to 3.5 min (72 atoms, 36 k-points, cell with vacuum) on 16 vCPUs (AMD EPYC), summing to 12 min.", "r²SCAN single point with band energies, 3 runs (cell with vacuum): from 59 s (36 atoms, 25 k-points, bands at 20 k-points) to 2.5 min (72 atoms, 15 k-points, bands at 14 k-points) on 16 vCPUs (AMD EPYC), summing to 4.6 min.", "r²SCAN single point with band energies, 2 runs (12 atoms, bands at 1 k-point): 15 s (54 k-points) and 20 s (5×5×5 k-mesh) on 4 vCPUs (AMD EPYC).", "HSE06 single point with band energies, 2 runs (12 atoms, 54 k-points): 39 s (bands at 1 k-point) and 58 s (bands at 5 k-points) on 16 vCPUs (AMD EPYC).", "HSE06 single point, 3 runs: from 67 s (12 atoms, 54 k-points) to 6.2 min (24 atoms, 9 k-points, cell with vacuum) on 16 vCPUs (AMD EPYC), summing to 11 min.", "HSE06 single point, 2 runs (48 atoms, cell with vacuum): 46 min (6 k-points) and 74 min (8 k-points) on 32 vCPUs (AMD EPYC).", "Together these used 77 vCPU-hours.", "These runs were for 4 cuts of its faces together."]}}